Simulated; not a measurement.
{"formula": "Na2(O2)Cl", "space_group": "C2/m", "property": "effective masses", "method": {"name": "r²SCAN without spin–orbit coupling or phonons, as the bare bands' conductivity masses, averaged over each edge's carriers at 300 K", "program": "The DFT code and BoltzTraP2 26.3.1"}, "notes": ["A carrier's mass is the harmonic mean over directions.", "The distance to the next band is the least at one k-point, among the states within 0.1 eV of the edge.", "A density-of-states mass is that of one band with both spins which would hold as many carriers.", "The moments are held in their order, which a real crystal may have lost at 300 K. Another order, even of nearly the same energy, can halve or double a heavy mass.", "Values are capped at 50 mₑ. A heavier mass is only rough, and the interpolation's noise can make it far too light.", "Coordinates of k are in the reciprocal axes of the conventional cell.", "The remaining notes are on the crystal's structure and ground state.", "Where the moments lie on non-metals, the gap in r²SCAN can be far narrower than a hybrid functional's.", "r²SCAN can choose the wrong magnetic order, or give one to a crystal that really has none."], "caution": "Some of these results are doubtful; see the notes after them.", "structure": {"cell": {"a": 7.211, "b": 3.889, "c": 6.356, "beta": 108.13}, "sites": [["Na", "4i", 0.2516, 0, 0.7406], ["Cl", "2a", 0, 0, 0], ["O", "4i", 0.4039, 0, 0.4493]], "relaxed_in": "r²SCAN", "starting_structure": "a calculated one from the Alexandria database"}, "values": {"electron_mass_mₑ": 6.2, "electron_masses_by_direction_mₑ": {"at 8° from a": 3.2, "along b": 7.0, "at 8° from the normal to the ab plane": 37}, "electron_density_of_states_mass_mₑ": 4.3, "effective_density_of_conduction_states_at_300_K_per_cm3": 2.2e+20, "conduction_bottom_at": "Γ", "distance_to_the_next_conduction_band_of_its_spin_eV": 3.65, "distance_to_the_conduction_bottom_of_the_other_spin_eV": 3.57, "hole_mass_mₑ": 3.6, "hole_masses_by_direction_mₑ": {"along b": 2.4, "along a": 2.4, "normal to the ab plane": "over 50"}, "hole_density_of_states_mass_mₑ": 3.8, "effective_density_of_valence_states_at_300_K_per_cm3": 1.9e+20, "valence_top_at": "zone-boundary point k = (1, 0, −0.5)", "distance_to_the_next_valence_band_of_its_spin_eV": 2.72, "distance_to_the_valence_top_of_the_other_spin_eV": 0.54}, "ground_state": {"method": "r²SCAN", "program": "dft", "energy_above_hull_meV_per_atom": 7, "magnetic_order": "ferromagnetic", "kind_of_order_is_decided_in_this_method": false}, "notes_on_the_results": {"notes": ["Holes, whose edge lies at the zone-boundary point k = (1, 0, −0.5): 2.42 mₑ along b, 2.42 along a and 1700 normal to the ab plane, with a harmonic mean of 3.63. Their density-of-states mass, that of one band with both spins which would hold as many carriers as all their valleys do, is 3.84 mₑ. At the edge's own wavevector, the next band of its spin lies 2.88 eV lower. Among the states within 0.1 eV of the edge, that vertical distance falls to about 2.72 eV. The other spin's edge lies about 0.54 eV lower.", "The gap of these bands, 0.35 eV, is well under HSE06's, 2.18, so their edges may be other states than the real ones, or have other shapes.", "The remaining notes are on the crystal's structure and ground state.", "The magnetic order is undecided, since the lowest states are too close to rank with confidence."], "on_the_method": {"known_error": "We have no test on magnets or on bands as narrow as its electrons' and holes', whose masses depend strongly on the functional, and whose real carriers often hop as small polarons."}}, "run_times": {"this_property": ["r²SCAN single point with band energies, 4 runs (5 atoms, 480 k-points, spin-polarised): from 7 s (bands at 205 k-points) to 13 s (bands at 320 k-points) on 16 vCPUs, summing to 40 s.", "BoltzTraP2, band interpolation and Boltzmann transport (5 atoms, 2 bands, 458 irreducible k-points): 5 s on 4 vCPUs (AMD EPYC).", "Together these used 11 vCPU-minutes."]}}